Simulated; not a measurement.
{"formula": "Hf3Co2Si3", "space_group": "Cmcm", "property": "magnetic moments under pressure", "method": {"name": "r²SCAN, from cells of slightly less and more volume with the shape and atoms relaxed, at 0 K", "program": "dft", "known_error": "In our tests of r²SCAN on three strongly magnetic metals, the net moment's fall with pressure was within 12% of the measured one in two of them, but three times too small in YFe₂, and in 29 crystals whose d ln m/d ln V was 1 or more, another meta-GGA found no magnetic order in half, and typically differed by a factor of two in the rest."}, "notes": ["The values leave out spin–orbit coupling.", "The remaining notes are on the crystal's structure and ground state.", "r²SCAN puts the magnetic metals Cr, Fe and Co too low in energy beside many of their compounds, so one that has been made can seem unstable, most of all where that element is among its competing phases.", "r²SCAN can give a metal moments that are too large, or that the real one lacks, and can choose the wrong order."], "caution": "The crystal's structure or ground state is in some doubt; see the notes after the results.", "structure": {"cell": {"a": 3.817, "b": 9.865, "c": 12.755}, "sites": [["Hf", "4c", 0, 0.1334, 0.25], ["Hf", "8f", 0, 0.4238, 0.1164], ["Co", "8f", 0, 0.2796, 0.5805], ["Si", "4c", 0, 0.8334, 0.25], ["Si", "8f", 0, 0.1108, 0.0424]], "relaxed_in": "r²SCAN", "starting_structure": "a calculated one from the Materials Project"}, "values": {"log_moment_slope_with_log_volume": 3.53, "hydrostatic_bulk_modulus_GPa": 177}, "ground_state": {"method": "r²SCAN", "program": "dft", "energy_above_hull_meV_per_atom": 11, "magnetic_order": "ferromagnetic", "kind_of_order_is_decided_in_this_method": false}, "notes_on_the_results": {"notes": ["With 2% less and more volume (steps of 0.02 in ln V), and the shape and atoms relaxed, in the same magnetic order, the pressure changes by +3.69 and −3.39 GPa, which is a bulk modulus of 177 GPa. Each 1% of volume changes a by 0.35%, b by 0.32% and c by 0.33%.", "The integral of the spin density's size, which is 0.24 μB per atom, changes by −7.09% when squeezed and by +7.05% when stretched, so d ln m/d ln V is 3.53. The net moment changes by −0.072 and +0.070 μB per formula unit.", "The remaining notes are on the crystal's structure and ground state.", "The magnetic order is undecided, since the lowest states are too close to rank with confidence."]}, "run_times": {"this_property": ["r²SCAN relaxation in a fixed cell, 6 runs (16 atoms, 450 k-points, spin-polarised): from 63 s (2 steps) to 2.1 min (5 steps) on 16 vCPUs (AMD EPYC), summing to 9.9 min."]}}